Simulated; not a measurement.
{"formula": "Zn7P10", "space_group": "Fdd2", "property": "relaxed structure and formation energy", "method": {"name": "r²SCAN", "program": "dft", "known_error": "On compounds other than oxides and halides in our tests, it missed measured formation enthalpies by 0.06 eV per atom and volumes by 1.6% on average. Its competing phases and elements may have used one too. Put on one zero, their energies agreed within 0.13 meV per atom in nine of ten, but about one magnetic run in fifty ended in another state."}, "notes": ["A learned potential took the relaxation's first steps, and DFT finished it. No distortion of lower symmetry was looked for, except any that an order of spins or orbitals brings, so the crystal may be unstable against one.", "The hull is built from a list of measured and predicted phases of these elements, in the same method. Most of those were relaxed by a learned potential and then loosely by DFT, which in a few left the potential's cell as it was.", "A label such as Zn1 counts that element's sites, in the structure's order.", "The formation energy is relative to hcp Zn and black P (measured enthalpies usually start from red P or else from white P, which lies higher).", "Our list of phases has no other structure of this formula, so none was compared.", "The relaxed crystal is itself among the listed phases, one from the Materials Project.", "The gap in r²SCAN is typically 20 to 30% too narrow, by our tests."], "values": {"formation_energy_eV_per_atom": -0.244, "energy_above_hull_meV_per_atom": 71, "cohesive_energy_eV_per_atom": 2.84, "band_gap_eV": 1.68, "gap_is_direct": false, "least_direct_gap_eV": 1.86, "density_g_per_cm3": 4.17, "volume_Å3_per_atom": 17.98, "magnetic_order": "none", "dimensions_of_bonding": 3, "is_polar": true, "nearest_neighbours_Å": {"P–P": 2.15, "Zn–P": 2.35}, "neighbours": {"Zn1 and Zn4": "4 P at 2.37 to 2.50 Å [ZnP₄, with angles of 94 to 135°; more P from 3.09 Å]", "Zn2": "4 P (3 at 2.37 to 2.41 and 1 at 2.70 Å) and 1 Zn at 2.76 Å [ZnP₄ tetrahedron, uneven bonds, angles 92 to 117°]", "Zn3": "4 P at 2.35 to 2.71 Å and 1 Zn at 2.76 Å [ZnP₄, with angles of 88 to 135°]", "P1, P2 and P3": "2 P at 2.15 to 2.21 Å and 2 Zn at 2.36 to 2.47 Å", "P4": "2 P at 2.18 and 2.21 Å (108° apart) and 3 Zn (1 at 2.49, 1 at 2.50 and 1 at 2.70 Å)", "P5": "5 Zn (4 at 2.35 to 2.41 and 1 at 2.71 Å)"}, "lowest_mixture_of_other_formulas": [{"formula": "ZnP2", "space_group": "P4_32_12", "share_of_atoms": 0.706, "formation_energy_eV_per_atom": -0.331, "structure_is_from": "the Materials Project"}, {"formula": "Zn3P2", "space_group": "P4_2/nmc", "share_of_atoms": 0.294, "formation_energy_eV_per_atom": -0.277, "structure_is_from": "the Materials Project"}], "energy_above_that_mixture_meV_per_atom": 71}, "structure": {"cell": {"a": 21.507, "b": 26.074, "c": 4.36}, "sites": [["Zn", "8a", 0, 0, 0], ["Zn", "16b", 0.0002, 0.2019, 0.4709], ["Zn", "16b", 0.1117, 0.2896, 0.6666], ["Zn", "16b", 0.1204, 0.4226, 0.2698], ["P", "16b", 0.036, 0.1376, 0.821], ["P", "16b", 0.0416, 0.0611, 0.6375], ["P", "16b", 0.0439, 0.4402, 0.8615], ["P", "16b", 0.0497, 0.3696, 0.5967], ["P", "16b", 0.0798, 0.2482, 0.2149]], "relaxed_in": "r²SCAN", "before_relaxation": {"source": "a calculated one from the Materials Cloud three-dimensional crystals database, as copied in the data set Massive Atomic Diversity", "space_group": "Fdd2", "cell": {"a": 21.421, "b": 25.834, "c": 4.311}, "sites": [["Zn", "8a", 0, 0, 0], ["Zn", "16b", 0.0001, 0.2018, 0.4647], ["Zn", "16b", 0.1112, 0.2885, 0.6724], ["Zn", "16b", 0.1194, 0.4219, 0.2726], ["P", "16b", 0.0367, 0.1382, 0.8199], ["P", "16b", 0.042, 0.0606, 0.6383], ["P", "16b", 0.0444, 0.4408, 0.8624], ["P", "16b", 0.0495, 0.3688, 0.5978], ["P", "16b", 0.0805, 0.2481, 0.2118]]}}, "notes_on_the_results": {"notes": ["Through its 4 P, Zn1 shares corners with 4 Zn (Zn–P–Zn 116 to 149°). Through their 4 P, Zn2 and Zn3 each share an edge with 1 Zn, and corners with 9 Zn (Zn–P–Zn 84 to 165°). Through its 4 P, Zn4 shares corners with 8 Zn (Zn–P–Zn 84 to 165°).", "No moments survive from a start with parallel spins.", "The band gap is indirect, from a point near k = (0, 0, 0.41) to a point near k = (1, 1, 0.08). The least direct gap lies at Γ. Here k is in the reciprocal axes of the conventional cell."]}, "run_times": {"relaxation_and_ground_state": ["The learned potential PET-MAD, first guess at the structure, which DFT may not use (34 atoms): 13 s on 4 vCPUs (Intel Xeon).", "r²SCAN single point, 2 runs (34 atoms): 18 s (20 k-points, spin-polarised) and 20 s (81 k-points) on 16 vCPUs (AMD EPYC).", "r²SCAN relaxation (34 atoms, 20 k-points, 6 steps): 23 s on 16 vCPUs (AMD EPYC).", "r²SCAN single point with band energies, 4 runs (34 atoms, 24 k-points): from 16 s (bands at 15 k-points) to 27 s (bands at 37 k-points) on 16 vCPUs (AMD EPYC), summing to 89 s.", "Together these used 41 vCPU-minutes."]}}